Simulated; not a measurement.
{"formula": "Y2NiAg", "space_group": "P2_1/m", "property": "relaxed structure and formation energy", "method": {"name": "r²SCAN", "program": "dft", "known_error": "On alloys and other crystals with few anions or none in our tests, it missed measured formation enthalpies by 0.05 eV per atom and volumes by 1.5% on average. Its competing phases and elements may have used any of our builds. Put on one zero, their energies agreed within 0.13 meV per atom in nine of ten, but about one magnetic run in fifty ended in another state."}, "notes": ["A learned potential took the relaxation's first steps, and DFT finished it. No distortion of lower symmetry was looked for, except any that an order of spins or orbitals brings, so the crystal may be unstable against one.", "The hull is built from a list of measured and predicted phases of these elements, in the same method. Most of those were relaxed by a learned potential and then loosely by DFT, which in a few left the potential's cell as it was.", "In our tests the cohesive energies of 22 transition metals missed by 0.4 eV per atom on average, and a compound carries its elements' errors in proportion.", "The states at the Fermi level are averaged over about 0.1 eV.", "A label such as Y1 counts that element's sites, in the structure's order.", "The formation energy is relative to hcp Y (ferromagnetic in r²SCAN, unlike the real metal; the moments lower that metal by about 40 meV per Y atom), ferromagnetic fcc Ni and fcc Ag.", "Our list of phases has no other structure of this formula, so none was compared."], "structure": {"cell": {"a": 5.617, "b": 4.499, "c": 7.563, "beta": 110.88}, "sites": [["Y", "2e", 0.2352, 0.25, 0.4251], ["Y", "2e", 0.2087, 0.25, 0.9351], ["Ni", "2e", 0.6506, 0.25, 0.7891], ["Ag", "2e", 0.6631, 0.25, 0.2855]], "relaxed_in": "r²SCAN", "before_relaxation": {"source": "a guess, made by putting other elements into a known structure and scaling its cell", "space_group": "P2_1/m", "cell": {"a": 5.595, "b": 4.549, "c": 7.569, "beta": 109.84}, "sites": [["Y", "2e", 0.2205, 0.25, 0.4296], ["Y", "2e", 0.2212, 0.25, 0.9314], ["Ni", "2e", 0.6559, 0.25, 0.7871], ["Ag", "2e", 0.6558, 0.25, 0.2905]]}}, "values": {"formation_energy_eV_per_atom": -0.304, "energy_above_hull_meV_per_atom": 44, "cohesive_energy_eV_per_atom": 4.24, "band_gap_eV": 0.0, "states_at_fermi_level_per_eV_per_atom": 0.63, "unenhanced_sommerfeld_coefficient_mJ_per_K2_per_mol_of_atoms": 1.48, "density_g_per_cm3": 6.4, "volume_Å3_per_atom": 22.32, "magnetic_order": "none", "dimensions_of_bonding": 3, "is_polar": false, "nearest_neighbours_Å": {"Ni–Ag": 2.79, "Y–Ni": 2.91}, "neighbours": {"Y1": "3 Ni (1 at 2.91 and 2 at 2.97 Å), 4 Ag (1 at 2.95, 1 at 3.00 and 2 at 3.05 Å) and 5 Y (2 at 3.58, 1 at 3.66 and 2 at 3.72 Å)", "Y2": "4 Ni (1 at 2.93, 2 at 2.98 and 1 at 3.05 Å), 3 Ag (1 at 2.95 and 2 at 3.04 Å) and 8 Y at 3.63 to 3.91 Å", "Ni": "2 Ag at 2.79 Å and 7 Y at 2.91 to 3.05 Å", "Ag": "2 Ni at 2.79 Å and 7 Y at 2.95 to 3.05 Å"}, "lowest_mixture_of_other_formulas": [{"formula": "YAg", "space_group": "Pm-3m", "share_of_atoms": 0.5, "formation_energy_eV_per_atom": -0.323, "structure_is_from": "the Materials Project"}, {"formula": "YNi", "space_group": "Pnma", "share_of_atoms": 0.5, "formation_energy_eV_per_atom": -0.374, "structure_is_from": "the Materials Project"}], "energy_above_that_mixture_meV_per_atom": 44}, "notes_on_the_results": {"notes": ["No lower state came from starting with parallel or opposed spins."]}, "run_times": {"relaxation_and_ground_state": ["The learned potential PET-OMat, first guess at the structure, which DFT may not use (8 atoms): 8 s on 4 vCPUs (AMD EPYC).", "r²SCAN single point, 10 runs (8 atoms): from 16 s (200 k-points, light settings) to 59 s (200 k-points, spin-polarised, light settings) on 4 vCPUs (Intel Xeon), summing to 5.3 min.", "r²SCAN single point, 3 runs: from 6 s (8 atoms, 490 k-points) to 26 s (16 atoms, 100 k-points, spin-polarised, light settings) on 16 vCPUs, summing to 46 s.", "r²SCAN relaxation (8 atoms, 210 k-points, 5 steps): 12 s on 16 vCPUs (AMD EPYC).", "r²SCAN single point with band energies (8 atoms, 270 k-points, bands at 356 k-points): 11 s on 16 vCPUs (AMD EPYC).", "Together these used 40 vCPU-minutes."]}}